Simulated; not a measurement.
{"formula": "La2Ir3PdGa4", "space_group": "P-4m2", "property": "Mössbauer parameters", "of": {"nucleus": "193Ir"}, "method": {"name": "r²SCAN", "program": "dft", "known_error": "These runs use's own PAW data, which differ from the ground state's."}, "notes": ["Spin–orbit coupling is left out, which can move the gradients at and beside Ir. In our tests it moved some heavy elements' by next to nothing, and Bi's in Bi₂Se₃ by over half."], "values": {"sites": {"Ir1": {"isomer_shift_mm_per_s": 0.14, "quadrupole_splitting_mm_per_s": 2.1, "Vzz_1e21_V_per_m2": 13.6, "asymmetry": 0, "Vzz_axis": "along c"}, "Ir2": {"isomer_shift_mm_per_s": 1.05, "quadrupole_splitting_mm_per_s": -2.07, "Vzz_1e21_V_per_m2": -13.4, "asymmetry": 0.05, "Vzz_axis": "along c (towards a neighbouring Ga)"}}, "mean_isomer_shift_mm_per_s": 0.75}, "structure": {"cell": {"a": 4.289, "c": 10.348}, "sites": [["La", "2g", 0, 0.5, 0.2504], ["Ir", "1a", 0, 0, 0], ["Ir", "2g", 0, 0.5, 0.6316], ["Pd", "1b", 0.5, 0.5, 0], ["Ga", "1c", 0.5, 0.5, 0.5], ["Ga", "1d", 0, 0, 0.5], ["Ga", "2g", 0, 0.5, 0.8738]], "relaxed_in": "r²SCAN", "starting_structure": "a calculated one from the Alexandria database"}, "ground_state": {"method": "r²SCAN", "program": "dft", "energy_above_hull_meV_per_atom": 4, "magnetic_order": "none"}, "notes_on_the_results": {"notes": ["The parameters are for atoms at rest. Velocities are for the γ ray of 73 keV. The splitting has the sign of eQVzz, for the ground level's tabulated quadrupole moment Q of +751 mb (Stone, IAEA, INDC(NDS)-0833, 2021). A site's number counts its element's sites in the structure's order.", "By Löwdin's projections in the DFT code, Ir1's d orbitals hold 8.11 electrons, and dxy + dx²−y² − (dxz + dyz)/2 − dz² is −0.11, with z along the axis of Vzz; Ir2's d orbitals hold 8.17 electrons, and dxy + dx²−y² − (dxz + dyz)/2 − dz² is +0.01, with z along the axis of Vzz. These counts move charge from anions to cations, so they compare only between sites with like neighbours, and to about 0.03 electron. A positive imbalance makes Vzz more positive, but uneven p orbitals, which aren't counted, often outweigh it.", "The isomer shift is against Ir metal, from the density at the nucleus by a straight line that is fitted to the measured shifts of 7 sites. So few sites make the known error itself unsure, and five of them are complex ions, which we calculated in salts of our own choice."]}, "run_times": {"this_property": ["r²SCAN single point with electric field gradients (10 atoms, 2,048 k-points): 69 s on 4 vCPUs (Intel Xeon).", "r²SCAN single point with electric field gradients on a coarser k-mesh as a check (10 atoms, 968 k-points): 3.0 min on 4 vCPUs (Intel Xeon).", "r²SCAN single point (10 atoms, 486 k-points): 51 s on 4 vCPUs (AMD EPYC).", "Together these used 20 vCPU-minutes."]}}